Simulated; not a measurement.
{"formula": "W", "space_group": "Im-3m", "property": "relaxed structure and ground state", "method": {"name": "optB86b-vdW", "program": "VASP 6.6.1", "in_general": "The crystal is relaxed with density functional theory in VASP, a plane-wave PAW code, using optB86b-vdW, a nonlocal van der Waals functional, with spin. DFT starts from a learned potential's guess (PET-MAD or PET-OMat) where that lies near the starting structure, and from the starting structure too where the guess goes far. A few collinear magnetic orders are tried wherever a moment survives, and the relaxation keeps the starting symmetry unless such an order lowers it. All this is at 0 K, for perfectly ordered crystals, without zero-point energy, spin–orbit coupling or a Hubbard U. VASP gives the energies, forces and stresses, and our own optimiser moves the atoms and the cell, with the stress corrected for the finite cutoff."}, "values": {"volume_Å3_per_atom": 15.87, "density_g_per_cm3": 19.24, "formation_energy_eV_per_atom": 0.0, "band_gap_eV": 0.0, "magnetic_order": "none"}, "structure": {"cell": {"a": 3.166}, "sites": [["W", "2a", 0, 0, 0]], "relaxed_in": "optB86b-vdW", "starting_structure": "a measured one from the Crystallography Open Database", "before_relaxation": {"space_group": "Im-3m", "cell": {"a": 3.165}, "sites": [["W", "2a", 0, 0, 0]]}}, "measured": ["Measured at 298 K: a = 3.165 Å (Dubrovinsky and Saxena, Physics and Chemistry of Minerals, 1997; COD 9006486). The relaxed volume is 0.1% larger."], "notes_on_the_results": {"notes": ["Relaxed W: space group Im-3m, 1 atom in the primitive cell, 15.87 Å³ per atom, 19.24 g/cm³", "Neighbours: W has 14 W (8 at 2.74 and 6 at 3.17 Å).", "Formation energy: 0.000 eV per atom, from bcc W (space group Im-3m).", "Magnetism: no moments. No lower state came from starting with parallel spins.", "Band gap (optB86b-vdW): none, so it is a metal. The density of states at the Fermi level, averaged over about 0.1 eV, is 0.43 per eV per atom."]}, "run_times": {"this_calculation": ["VASP, optB86b-vdW single point, 3 runs (1 atom, light settings): from 8 s (14×14×14 k-mesh) to 12 s (14×14×14 k-mesh, spin-polarised) on 16 vCPUs, summing to 31 s.", "The learned potential PET-OMat, finite-difference Hessian to precondition DFT's relaxation, 2 runs (1 atom): 12 to 13 s each on 4 vCPUs (AMD EPYC).", "VASP, optB86b-vdW relaxation, 2 runs (1 atom, 3 steps): 20 s (15×15×15 k-mesh) and 28 s (19×19×19 k-mesh) on 16 vCPUs (AMD EPYC).", "VASP, optB86b-vdW single point with band energies (1 atom, 14×14×14 k-mesh, bands at 232 k-points): 21 s on 16 vCPUs (AMD EPYC).", "Together these used 28 vCPU-minutes."]}}